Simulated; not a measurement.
{"formula": "YbNi2Ge2", "space_group": "I4/mmm", "property": "surface energy and work function", "of": {"face": "(1 0 1)", "termination": "half a plane of Yb, with Ni at 0.93 Å beneath it as cut"}, "method": {"name": "r²SCAN on a slab", "program": "dft", "known_error": "In our r²SCAN tests, work functions were 0.2 eV too low on average and up to 0.7 (37 faces of 16 crystals), and five elements' mean surface energies within 21% of measurement; compounds' are untested."}, "notes": ["The slab has no spin, so any moment that Ni would take up at the face is left out.", "The surface stress is rough: in our test on one face of a metal, it went from 0.8 to 1.9 N/m with the mesh and the thickness.", "The cut leaves half of one plane on each side, and a face that ends in a whole plane can have very different values.", "The cut breaks 18.7 Yb–Ge (3.11 Å), 18.7 Yb–Ni (3.18 Å), 9.3 Ni–Ge (2.33 Å) and 9.3 Ni–Ni (2.84 Å) bonds per nm², for the two new faces together.", "The slab is bare and stoichiometric. A learned potential (PET-OMat) chose its cut and starting positions, from which r²SCAN relaxed it. A reconstruction may have been missed, and no other thickness was tried.", "The values leave out spin–orbit coupling.", "The remaining notes are on the crystal's structure and ground state.", "r²SCAN binds trivalent Yb too weakly, by about 0.6 eV for each Yb atom beyond its usual error, and divalent YbCl₂ by 0.4, in our tests against measurement. It also puts Yb's filled 4f levels too high, which narrows the gap of a compound of divalent Yb or closes it."], "caution": "The crystal's structure or ground state is in some doubt; see the notes after the results.", "values": {"surface_energy_J_per_m2": 1.46, "work_function_eV": 3.41, "tensile_surface_stress_averaged_over_directions_N_per_m": 0.5, "outer_atoms_move_out_from_slab_middle_A": {"Yb": -0.29}}, "structure": {"cell": {"a": 4.012, "c": 9.882}, "sites": [["Yb", "2a", 0, 0, 0], ["Ni", "4d", 0, 0.5, 0.25], ["Ge", "4e", 0, 0, 0.3709]], "relaxed_in": "r²SCAN", "starting_structure": "a calculated one from the Materials Project", "slab": {"atoms": 40, "thickness_A": 14.9, "surface_cell": {"a": 4.01, "b": 10.67, "gamma": 90.0}}}, "ground_state": {"method": "r²SCAN", "program": "dft", "energy_above_hull_meV_per_atom": 0, "magnetic_order": "none"}, "notes_on_the_results": {"notes": ["Another cut of this face gives 1.48 J/m², as the mean of its two sides.", "The remaining notes are on the crystal's structure and ground state.", "Spin–orbit coupling takes the ground state's density of states at the Fermi level from 0.87 to 1.34 per eV per atom. So large a change may come from a sharp peak, and is then unreliable."]}, "run_times": {"this_property": ["The learned potential PET-OMat, first guess at the structure, which DFT may not use (5 atoms): 13 s on 4 vCPUs (AMD EPYC).", "The learned potential PET-OMat, screening and relaxations of candidate slabs, 3 runs (at most 112 atoms): from 35 s (1 face) to 3.0 min (13 faces) on 16 vCPUs (AMD EPYC), summing to 4.3 min.", "r²SCAN relaxation in a fixed cell, 5 runs (cell with vacuum, 5 steps): from 30 s (15 atoms, 81 k-points) to 1.8 min (30 atoms, 45 k-points) on 16 vCPUs, summing to 4.8 min.", "r²SCAN single point, 6 runs: from 43 s (10 atoms, 1,400 k-points) to 3.7 min (30 atoms, 98 k-points, cell with vacuum) on 16 vCPUs, summing to 9.3 min.", "r²SCAN single point, 4 runs: from 27 s (5 atoms, 14×14×14 k-mesh) to 2.1 min (5 atoms, 2,548 k-points) on 4 vCPUs (Intel Xeon), summing to 6.1 min.", "Together these used 5.3 vCPU-hours.", "These runs were for 5 cuts of its faces together."]}}